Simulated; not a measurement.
{"formula": "YAg2GaS4", "space_group": "P1", "property": "spin–orbit splittings at the band edges", "method": {"name": "r²SCAN with spin–orbit coupling", "program": "dft", "known_error": "In our tests on 11 semiconductors with no atom heavier than tellurium, r²SCAN's split-off energies were typically 5% under the measured ones (in Carrier and Wei, arXiv:cond-mat/0403409), while its gaps are usually too narrow, and its spin splittings have had only one test against measurement (Sakano et al., arXiv:1205.3005)."}, "notes": ["The bands, and so the gap, were made self-consistent with spin–orbit coupling, with no atom moved.", "The remaining notes are on the crystal's structure and ground state.", "r²SCAN puts Cu's and Ag's filled d levels too high, so such a compound's gap is typically 0.6 to 1.1 eV too narrow, and can close."], "structure": {"cell": {"a": 7.535, "b": 7.786, "c": 7.801, "alpha": 103.25, "beta": 109.99, "gamma": 112.96}, "sites": [["Ag", "1a", 0, 0, 0], ["Ag", "1a", 0.2212, 0.9388, 0.4368], ["Ag", "1a", 0.4782, 0.1818, 0.1636], ["Ag", "1a", 0.7244, 0.4127, 0.9578], ["Y", "1a", 0.3793, 0.5927, 0.9736], ["Y", "1a", 0.8565, 0.0787, 0.4417], ["Ga", "1a", 0.4332, 0.5495, 0.5205], ["Ga", "1a", 0.9695, 0.5799, 0.5732], ["S", "1a", 0.2873, 0.372, 0.1832], ["S", "1a", 0.3479, 0.3088, 0.6533], ["S", "1a", 0.3521, 0.7784, 0.6914], ["S", "1a", 0.4241, 0.8868, 0.2559], ["S", "1a", 0.812, 0.7776, 0.6268], ["S", "1a", 0.8255, 0.7899, 0.1558], ["S", "1a", 0.8793, 0.3556, 0.2738], ["S", "1a", 0.929, 0.3911, 0.7578]], "relaxed_in": "r²SCAN", "starting_structure": "a calculated one from the Alexandria database"}, "values": {"r²SCAN_gap_without_the_coupling_eV": 1.15, "r²SCAN_gap_with_the_coupling_eV": 1.15, "valence_top_at": "Γ", "conduction_bottom_at": "Γ", "valence_spin_splitting_meV": 0, "valence_spin_splitting_coefficient_α_eV_Å": 0.05, "conduction_spin_splitting_meV": 0, "conduction_spin_splitting_coefficient_α_eV_Å": "under 0.05"}, "ground_state": {"method": "r²SCAN", "program": "dft", "energy_above_hull_meV_per_atom": 92, "magnetic_order": "none"}, "notes_on_the_results": {"notes": ["Without the coupling, neither edge is a threefold level that lies clear of the other bands, so no split-off energy is given.", "Spins at the valence edge: the band's two branches lie within 1 meV of each other. Near Γ they part by 2αk, with a linear coefficient α of 0.05 eV Å roughly along [1 −1 1], under 0.05 roughly along [3 1 −2], and next to nothing at right angles to both. The spins mix Rashba's pattern with a radial one. Their component along any one axis makes up at most 63% of their squared length, with each direction of k weighted by its splitting squared. Rashba's pattern makes up 38% of the spins' squared length, with the same weights.", "Spins at the conduction edge: the band's two branches lie within 1 meV of each other. Near Γ they have no splitting that is linear in k, or one with a coefficient under 0.05 eV Å. The fit gives about 0.038, which is too small to be resolved here."]}, "run_times": {"this_property": ["r²SCAN+SOC single point with band energies (16 atoms, 3×3×3 k-mesh, with a search for the band edges over many further k-points): 90 s on 16 vCPUs (AMD EPYC)."]}}